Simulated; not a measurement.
{"formula": "LiTaO3", "space_group": "R3c", "property": "relaxed structure and ground state", "method": {"name": "PBE+D3", "program": "dft", "in_general": "The crystal is relaxed with density functional theory in a plane-wave PAW code, using PBE+D3, with spin. That is PBE, a GGA functional, with the D3(BJ) correction for dispersion forces. DFT starts from a learned potential's guess (PET-MAD or PET-OMat) where that lies near the starting structure, and from the starting structure too where the guess goes far. A few collinear magnetic orders are tried wherever a moment survives, and the relaxation keeps the starting symmetry unless such an order lowers it. All this is at 0 K, for perfectly ordered crystals, without zero-point energy, spin–orbit coupling or a Hubbard U."}, "structure": {"cell": {"a": 5.139, "c": 13.83}, "sites": [["Li", "6a", 0, 0, 0], ["Ta", "6a", 0, 0, 0.2174], ["O", "18b", 0.0444, 0.3438, 0.2866]], "relaxed_in": "PBE+D3", "starting_structure": "a measured one from the Crystallography Open Database", "before_relaxation": {"space_group": "R3c", "cell": {"a": 5.154, "c": 13.783}, "sites": [["Li", "6a", 0, 0, 0], ["Ta", "6a", 0, 0, 0.2201], ["O", "18b", 0.0495, 0.3434, 0.289]]}}, "values": {"volume_Å3_per_atom": 10.54, "density_g_per_cm3": 7.43, "formation_energy_eV_per_atom": -2.756, "band_gap_eV": 3.87, "least_direct_gap_eV": 3.9, "magnetic_order": "none"}, "measured": ["Measured at 293 K: a = 5.154 Å and c = 13.783 Å (Hsu et al., Acta Crystallographica B, 1997; COD 2101846). The relaxed volume is 0.2% smaller. In the measured cell, the relaxed fractional coordinates put every atom within 0.03 Å of its measured place."], "notes_on_the_results": {"notes": ["Relaxed LiTaO₃: space group R3c, 10 atoms in the primitive cell, 10.54 Å³ per atom, 7.43 g/cm³", "Neighbours: Li has 6 O (3 at 2.02 and 3 at 2.29 Å) [LiO₆ octahedron, uneven bonds, angles 73 to 110°]. Ta has 6 O (3 at 1.92 and 3 at 2.08 Å) [TaO₆ octahedron, angles 82 to 97°]. O has 2 Ta at 1.92 and 2.08 Å and 2 Li at 2.02 and 2.29 Å. The shortest Li–Ta distance is 3.01 Å, Li–Li 3.76 Å and Ta–Ta 3.76 Å.", "Formation energy: −2.756 eV per atom, from bcc Li (space group Im-3m), bcc Ta (space group Im-3m) and O₂ molecules.", "Magnetism: no moments survive from a start with parallel spins.", "Band gap (PBE+D3): 3.87 eV, indirect, from a point near k = (0, 0.04, 0.48) to Γ. At their nearest, the two edges' k-points lie 0.22 Å⁻¹ apart. The least direct gap is 3.90 eV, at Γ. Here k is in the reciprocal axes of the conventional cell."]}, "run_times": {"this_calculation": ["PBE+D3 single point, 2 runs (10 atoms): 4 s (108 k-points, spin-polarised) and 6 s (432 k-points) on 4 vCPUs (AMD EPYC).", "PBE+D3 relaxation (10 atoms, 108 k-points, 7 steps): 6 s on 4 vCPUs (AMD EPYC).", "PBE+D3 single point with band energies, 4 runs (10 atoms, 108 k-points): from 4 s (bands at 11 k-points) to 6 s (bands at 66 k-points) on 4 vCPUs (AMD EPYC), summing to 18 s.", "s-dftd3, D3 dispersion energies at several volumes (10 atoms): 1 s on 4 vCPUs (AMD EPYC).", "Together these used 2.3 vCPU-minutes."]}}